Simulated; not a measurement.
{"fragment": "Al(CH3)Cp", "formula": "AlC6H8", "abbreviations": {"Cp": "cyclopentadienyl, C5H5"}, "face": "Al₃Ta(110)", "about": "Part of a network of reactions for the thermal atomic layer deposition of Al3Ta on itself. The slab was cut from the crystal at rev-vdW-DF2's lattice (a = 3.846, c = 8.550 Å), and is 8.1 Å thick, with its lowest 57% of atoms held and Al outermost. In rev-vdW-DF2 it had the lowest surface energy of 23 endings of 9 low-index faces that aren't polar, each in its smallest cell, at chemical potentials midway between those of the film's equilibria with its two neighbouring solids. In rev-vdW-DF2's tests of this slab with Cl, CO and an adatom, a finer k-mesh than the energies' moved an energy of adsorption by up to 0.01 eV (0.7%), a wider cell (where the site was the same) by 0.01 eV (0.6%), and more held layers by 0.04 eV (2.3%), where the percentages are of those energies' mean size.", "method": "Plane-wave PAW DFT. rev-vdW-DF2 made the structures and vibrations, from starts that learned potentials proposed, and r²SCAN+rVV10, optB88-vdW and RPBE are single points on those structures. optB88-vdW is close kin to rev-vdW-DF2, so their agreement shows little, and RPBE has no dispersion, so it binds large fragments too weakly. A star marks what is adsorbed. Each fragment is alone in its cell on a clean face, where a film that grows is crowded and rough. Energies are electronic, with no zero-point energy unless they say so. The slab is Al66Ta18, with its lowest 48 atoms held, in a cell of 1.40 nm² by 25 Å, with a dipole correction. Its k-mesh is 2×2 shifted for structures and 3×3 for energies, which are extrapolated from a Gaussian smearing of 0.2 eV. Each energy had a search for lower electronic states. rev-vdW-DF2's also tested for a magnet, and the other methods have spin only where it found one. Free molecules and solids were relaxed in rev-vdW-DF2 too, in cells and meshes of their own, and each method has one cutoff for them and the slab. Atoms count as bonded within 1.22 times the sum of their covalent radii plus 0.1 Å, and hollows of different stacking aren't told apart. Wavenumbers are with the slab held still, so by the reduced mass the stretch of a bond to one of its atoms is too low, by up to about half where that atom is much the lighter.", "search": "The learned potential PET-MAD relaxed 112 starts, which were made by docking it at random sites. It then tried 96 changes to the lowest. Another learned potential relaxed 144 more starts. DFT relaxed 4 of the proposed structures.", "known_errors": ["Against 9 binding energies of H, O and small molecules on Ru, Rh and Ir, derived from measurements, the mean absolute error was 0.33 eV (29% of the mean size) in rev-vdW-DF2, 0.49 (43%) in r²SCAN+rVV10, 0.33 (29%) in optB88-vdW and 0.29 (25%) in RPBE. In rev-vdW-DF2, all of them were too strong. RPBE's error is mostly that of NH₃ and two alkanes, which it binds too weakly or not at all. In rev-vdW-DF2, 7 differences between them of over 0.2 eV (0.61 on average) were 25% off, and 100% had the right sign. So rev-vdW-DF2 missed our pass mark (0.2 eV and 25%, with differences under 50% off and 85% right in sign). Trends between faces are barely tested. No measured case had a halogen, a precursor or a large ligand, or was on Mo or a compound.", "In all 26 whole reactions that were checked against tabulated enthalpies (of metal halides, carbonyls and RuO₄), all four methods put the way from the gaseous precursor to the film too far uphill, by a mean 1.6 to 1.9 eV a molecule (47% to 57% of the mean size). Their spread doesn't show this error, and how it's shared among the steps is unknown.", "A random 75 early fragments were searched again, about three times as hard and from another seed. In rev-vdW-DF2 that found a state over 0.1 eV lower (3% of a mean formation energy) in 6 of them, by at most 0.8 eV. The larger ones among them had had about 50 to 65 starts on PET-MAD, where later ones have 112."], "formation_energy_eV": {"reaction": "Al(solid) + 6 CH4(g) → Al(CH3)(Cp)* + 8 H2(g)", "rev-vdW-DF2": 5.42, "r²SCAN+rVV10": 6.15, "optB88-vdW": 5.32, "RPBE": 7.1, "range": "1.78 eV, 30% of their mean size (0.83 eV without RPBE)", "signs": "agree"}, "in_rev-vdW-DF2": {"bonded": "Al to 3 Al and 1 Ta; C to 1 Al", "bonds_to_the_slab_Å": {"Al1–Ta(s)": [2.7], "Al1–Al(s)": [2.73, 2.92, 3.08], "C8–Al(s)": [2.47]}, "own_bonds_Å": {"Al1–C2": 2.03, "C6–C8": 1.43, "C8–C10": 1.41, "Al1–C12": 2.2, "C10–C12": 1.43, "Al1–C14": 2.46, "C6–C14": 1.4, "C12–C14": 1.45}, "bader_charge_e": -0.29, "bader_charges_e": {"Al1": 1.24, "C2": -0.73, "C6": -0.11, "C8": -0.23, "C10": -0.12, "C12": -0.38, "C14": -0.17}, "work_function_eV": {"clean": 4.01, "with_it": 3.65}, "d_band_centre_of_the_bonded_atoms_when_clean_eV": 0.47, "largest_move_of_a_slab_atom_Å": 0.11, "wavenumbers_cm-1": "43 51 75 105 134 141 161 172 185 211 247 336 539 572 583 608 629 721 759 769 816 822 847 869 981 1007 1048 1053 1104 1191 1239 1334 1359 1382 1401 1404 1433 2897 2956 2970 3093 3105 3118 3120 3133", "structure_Å": "Al1 0.00 0.00 1.48; C2 1.20 1.17 2.62; H3 0.83 1.08 3.66; H4 2.23 0.77 2.61; H5 1.28 2.25 2.43; C6 -0.11 -3.05 2.66; H7 0.59 -3.87 2.55; C8 -1.51 -3.10 2.38; H9 -2.06 -3.99 2.09; C10 -2.07 -1.84 2.69; H11 -3.12 -1.58 2.65; C12 -1.02 -0.99 3.16; H13 -1.19 -0.08 3.73; C14 0.19 -1.77 3.17; H15 1.16 -1.45 3.54; Ta(s) -0.45 -0.19 -1.18; Al(s) -1.83 2.00 0.02; Al(s) 0.94 -2.35 0.01; Al(s) 0.95 2.06 -0.06; Al(s) -1.87 -2.34 0.06"}, "run_times": ["a search for a fragment's poses with the learned potential PET-MAD (99 atoms): 878 s on 16 vCPUs (Intel Xeon).", "relaxations with a learned potential, and not DFT (99 atoms): 44 s on one shared H100.", "rev-vdW-DF2 relaxation of a slab, 5 runs (84 to 99 atoms): 35 to 973 s each on 16 vCPUs (AMD EPYC, Intel Xeon).", "rev-vdW-DF2 single point on a slab, with a search for lower electronic states, 3 runs (84 to 99 atoms): 18 to 390 s each on 16 vCPUs (AMD EPYC, Intel Xeon).", "r²SCAN+rVV10 single point on a slab, with a search for lower electronic states, 2 runs (84 to 99 atoms): 126 to 152 s each on 16 vCPUs (AMD EPYC).", "optB88-vdW single point on a slab, with a search for lower electronic states, 2 runs (84 to 99 atoms): 29 to 147 s each on 16 vCPUs (AMD EPYC).", "RPBE single point on a slab, with a search for lower electronic states, 2 runs (84 to 99 atoms): 28 to 62 s each on 16 vCPUs (AMD EPYC, Intel Xeon).", "rev-vdW-DF2 force constants of an adsorbate by finite differences in the DFT code, 3 runs (99 atoms): 634 to 1,244 s each on 16 vCPUs (AMD EPYC, Intel Xeon)."]}